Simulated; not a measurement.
{"material": "amorphous In₅₅Sn₄₅ oxide", "family": "amorphous oxide semiconductors", "design": {"base": "Sn", "second": "In", "second_percent": 55, "third": null, "third_percent": 0, "fourth": null, "fourth_percent": 0}, "nominal_atomic_percent": {"In": 20.18, "O": 63.3, "Sn": 16.51}, "method": "One cell of this glass, which learned potentials quenched from the melt and DFT then relaxed. One cell's values scatter about the glass's. Springs kept the hot anions from pairing. So fast a quench leaves more disorder than a real glass has, and the composition may really crystallise or unmix. VASP then calculated the cells in r²SCAN+rVV10 at one k-point, without spin. A cell counts as relaxed if no force is over 0.15 eV/Å. A learned potential proposes how the ions follow a strain or a field, and directions in which it slides are pinned. That can leave one cell's modulus a fifth too high. The moduli are Voigt's averages, an upper bound. Neighbours are counted within 1.32 times the cation's usual distance to its three nearest anions, and their means are over the cations. The mean bond length averages each kind of bond's median. The formation energy is from the elements' crystals and molecules, whose runs had their own cutoff and k-meshes, with no correction. The electrons' responses are plain r²SCAN's. The spectrum is of independent electrons on a finer mesh, with the empty bands raised by HSE06's shift. Tauc's line is fitted where α is 30,000 to 200,000 per cm, and no gap is given where it ends well below the cells' lowest transitions. The index is at 633 nm, from ε∞ in a finite field, with that spectrum's dispersion.", "check_against_measurements": {"summary": "Against measurements on dense films and bulk glasses of oxides and oxynitrides, this method's mean error, and its root-mean-square error in a change, were: density 1% low and 5% (45 cases); Young's modulus 18% low and 21% (29 cases); index 1% high and 3% (34 cases); dielectric constant κ 3% low and 37% (76 cases); Tauc gap 13% low and 23% (31 cases, and 1 with no value). Over amorphous materials of all sorts, they were 1% high and 2% for 50 bond lengths, and 1% high and 13% for 53 coordination numbers. No formation energy or thermal conductivity was compared.", "properties": {"density": {"bar": "met", "least_change_taken_as_resolved": "12%"}, "Young's modulus": {"bar": "missed, with an error in a change of 21% (23% among films), against a bar of 11% and 64% for predicting no change", "least_change_taken_as_resolved": "26%"}, "refractive index": {"bar": "missed, with an error in a change of 4.1% among films, against a bar of 3.5% and 19% for predicting no change", "least_change_taken_as_resolved": "7%"}, "dielectric constant κ": {"bar": "missed, with an error in a change of 37% (45% among films), against a bar of 15% and 90% for predicting no change", "least_change_taken_as_resolved": "57%"}, "mean bond length": {"bar": "missed, with an error in a change of 2.7% among films, against a bar of 2% and 22% for predicting no change", "least_change_taken_as_resolved": "4%"}, "mean coordination number": {"bar": "missed, with an error in a change of 13% (15% among films), against a bar of 10% and 69% for predicting no change", "least_change_taken_as_resolved": "17%"}}}, "atoms_in_the_cell": {"In": 20, "O": 62, "Sn": 16}, "density_g_per_cm3": 6.714, "youngs_modulus_gpa": 120.348, "mean_coordination": 5.722, "mean_bond_length_angstrom": 2.114, "formation_energy_ev_per_atom": -1.795, "bulk_modulus_gpa": 122.554, "shear_modulus_gpa": 45.029, "failures": [], "structure_from_the_learned_potential": {"cubic_cell_side_angstrom": 10.876, "positions_angstrom": {"In": [[2.763, 5.422, 6.492], [7.486, 6.983, 4.353], [4.541, 9.234, 5.364], [7.948, 3.694, 3.432], [4.944, 1.875, 3.077], [2.181, 0.227, 3.468], [8.275, 4.438, 6.96], [0.033, 8.749, 10.177], [2.909, 4.744, 3.257], [3.073, 2.655, 0.436], [8.318, 6.578, 9.677], [10.04, 0.546, 4.926], [7.293, 10.155, 2.782], [5.674, 5.216, 1.202], [4.579, 0.457, 7.881], [2.811, 10.331, 0.192], [1.396, 10.786, 7.325], [7.621, 9.33, 6.716], [6.931, 1.444, 5.979], [2.637, 8.134, 8.032]], "O": [[0.754, 1.344, 2.515], [3.708, 1.216, 4.598], [1.844, 6.115, 8.387], [6.881, 9.691, 0.436], [3.338, 9.837, 7.016], [5.622, 2.245, 7.536], [1.23, 6.924, 0.026], [1.505, 3.764, 6.999], [3.698, 4.089, 5.226], [7.278, 3.895, 1.402], [5.475, 9.199, 3.457], [9.663, 7.691, 0.711], [9.724, 5.172, 10.547], [8.305, 8.354, 3.092], [0.994, 8.628, 6.635], [0.823, 9.748, 1.112], [6.458, 1.016, 1.944], [5.752, 10.62, 6.261], [3.701, 6.162, 1.388], [4.083, 7.339, 9.4], [9.28, 10.674, 1.97], [8.057, 10.741, 4.891], [8.977, 7.921, 5.862], [1.291, 4.521, 1.795], [4.956, 2.117, 10.277], [0.869, 6.31, 5.602], [4.732, 10.43, 9.813], [3.02, 6.721, 3.912], [9.668, 4.861, 2.634], [4.497, 4.622, 10.382], [9.514, 2.437, 4.092], [0.203, 9.631, 4.032], [10.059, 5.289, 7.687], [10.247, 0.222, 7.095], [4.097, 8.778, 0.926], [9.924, 2.568, 1.111], [3.495, 0.79, 1.769], [2.89, 9.184, 3.942], [1.961, 4.098, 10.104], [1.676, 1.237, 10.663], [8.502, 2.429, 6.947], [2.781, 1.518, 7.559], [7.566, 0.026, 8.017], [1.766, 9.567, 9.272], [5.871, 6.412, 2.963], [1.223, 0.888, 5.337], [7.856, 1.644, 10.166], [6.445, 2.579, 4.322], [7.898, 5.077, 5.004], [4.798, 5.02, 7.666], [6.323, 8.437, 8.464], [3.835, 7.264, 6.517], [6.24, 7.879, 5.807], [9.723, 7.868, 8.713], [7.375, 4.217, 9.342], [7.506, 6.197, 7.718], [0.376, 7.289, 2.852], [10.066, 10.793, 9.945], [4.186, 3.554, 2.065], [10.075, 2.819, 9.223], [1.51, 3.442, 4.195], [6.579, 6.779, 10.819]], "Sn": [[10.102, 8.893, 2.372], [10.755, 0.749, 0.771], [5.568, 8.491, 10.356], [0.574, 4.211, 8.681], [5.617, 6.83, 7.483], [5.49, 3.617, 8.944], [8.614, 3.445, 10.772], [6.257, 0.664, 10.863], [9.132, 1.098, 8.523], [0.044, 3.229, 2.883], [2.889, 5.934, 10.358], [2.512, 2.474, 5.736], [10.785, 5.985, 1.302], [10.431, 7.159, 6.948], [4.303, 7.731, 2.649], [1.38, 7.928, 4.513]]}}, "structure_relaxed_by_dft": {"cubic_cell_side_angstrom": 10.866, "positions_angstrom": {"In": [[2.781, 5.409, 6.479], [7.494, 6.975, 4.356], [4.538, 9.259, 5.354], [7.939, 3.706, 3.428], [4.93, 1.863, 3.067], [2.168, 0.214, 3.464], [8.254, 4.42, 6.981], [0.041, 8.742, 10.163], [2.913, 4.737, 3.253], [3.052, 2.65, 0.445], [8.314, 6.601, 9.685], [10.022, 0.55, 4.929], [7.281, 10.143, 2.768], [5.669, 5.209, 1.207], [4.579, 0.463, 7.884], [2.811, 10.322, 0.191], [1.391, 10.771, 7.325], [7.625, 9.339, 6.722], [6.904, 1.465, 5.95], [2.641, 8.124, 8.022]], "O": [[0.765, 1.351, 2.504], [3.713, 1.183, 4.6], [1.838, 6.107, 8.374], [6.879, 9.679, 0.438], [3.337, 9.832, 7.008], [5.604, 2.263, 7.509], [1.227, 6.919, 0.025], [1.51, 3.753, 6.987], [3.716, 4.064, 5.213], [7.282, 3.904, 1.397], [5.461, 9.203, 3.446], [9.646, 7.683, 0.701], [9.718, 5.173, 10.533], [8.294, 8.338, 3.071], [0.996, 8.614, 6.621], [0.829, 9.736, 1.118], [6.45, 1.018, 1.932], [5.76, 10.622, 6.27], [3.686, 6.154, 1.398], [4.069, 7.34, 9.407], [9.271, 10.673, 1.967], [8.04, 10.734, 4.889], [8.971, 7.918, 5.85], [1.297, 4.506, 1.787], [4.949, 2.116, 10.257], [0.862, 6.29, 5.59], [4.721, 10.419, 9.815], [3.015, 6.707, 3.925], [9.662, 4.869, 2.641], [4.499, 4.634, 10.361], [9.5, 2.431, 4.08], [0.196, 9.622, 4.03], [10.045, 5.278, 7.675], [10.222, 0.197, 7.091], [4.087, 8.766, 0.935], [9.923, 2.576, 1.109], [3.49, 0.786, 1.768], [2.882, 9.166, 3.93], [1.96, 4.092, 10.093], [1.668, 1.235, 10.645], [8.487, 2.406, 6.945], [2.778, 1.517, 7.558], [7.546, 10.863, 8.085], [1.771, 9.56, 9.26], [5.866, 6.407, 2.972], [1.219, 0.879, 5.339], [7.865, 1.644, 10.174], [6.43, 2.588, 4.296], [7.881, 5.065, 5.021], [4.798, 5.025, 7.645], [6.307, 8.432, 8.461], [3.834, 7.262, 6.502], [6.24, 7.887, 5.792], [9.724, 7.862, 8.698], [7.369, 4.205, 9.323], [7.503, 6.198, 7.723], [0.384, 7.282, 2.843], [10.064, 10.779, 9.934], [4.188, 3.549, 2.055], [10.069, 2.814, 9.202], [1.516, 3.426, 4.189], [6.572, 6.777, 10.823]], "Sn": [[10.091, 8.886, 2.363], [10.743, 0.753, 0.768], [5.558, 8.484, 10.351], [0.576, 4.213, 8.665], [5.621, 6.834, 7.457], [5.481, 3.624, 8.929], [8.612, 3.45, 10.759], [6.262, 0.664, 10.842], [9.118, 1.089, 8.518], [0.046, 3.227, 2.881], [2.885, 5.931, 10.349], [2.519, 2.458, 5.73], [10.78, 5.978, 1.3], [10.419, 7.144, 6.938], [4.296, 7.72, 2.655], [1.37, 7.918, 4.514]]}}, "run_times": ["melt and quench on the learned potential PET-MAD-S 1.6, 6 runs (98 to 101 atoms): 7,139 to 14,833 s each on 4 vCPUs (Intel Xeon).", "r²SCAN+rVV10 relaxation in VASP, 6 runs (98 to 101 atoms): 444 to 2,503 s each on 16 vCPUs (AMD EPYC, Intel Xeon).", "r²SCAN response to a field in VASP, 4 runs (98 to 101 atoms): 1,513 to 1,940 s each on 16 vCPUs (AMD EPYC, Intel Xeon).", "r²SCAN+rVV10 force constants in VASP, 4 runs (98 to 101 atoms): 874 to 1,874 s each on 16 vCPUs (AMD EPYC, Intel Xeon).", "r²SCAN+rVV10 elastic constants in VASP, 6 runs (98 to 101 atoms): 1,418 to 2,085 s each on 16 vCPUs (AMD EPYC, Intel Xeon).", "HSE06 levels in VASP, 4 runs (98 to 101 atoms): 258 to 324 s each on 16 vCPUs (AMD EPYC, Intel Xeon).", "r²SCAN optical spectrum in VASP, 4 runs (98 to 101 atoms): 1,224 to 2,205 s each on 16 vCPUs (AMD EPYC, Intel Xeon)."]}